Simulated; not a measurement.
{"formula": "La4Ni3O10", "space_group": "Cmce", "property": "relaxed structure and formation energy", "method": {"name": "r²SCAN+U (U = 2.4 eV on Ni)", "program": "dft", "known_error": "On oxides and halides with a U in our tests, it missed measured formation enthalpies by 0.03 eV per atom and volumes by 1% on average. Its competing phases and elements may have used any of our builds. Put on one zero, their energies agreed within 0.13 meV per atom in nine of ten, but about one magnetic run in fifty ended in another state."}, "notes": ["The hull is built from a list of measured and predicted phases of these elements, in the same method. Most of those were relaxed by a learned potential and then loosely by DFT, which in a few left the potential's cell as it was.", "The energies of the metals with a U, and of O₂, F₂ and Cl₂, each have a shift that is fitted to measured formation enthalpies.", "The states at the Fermi level are averaged over about 0.1 eV.", "A label such as La1 counts that element's sites, in the structure's order.", "The formation energy is relative to double hcp La, Ni's fitted energy and O₂'s fitted energy.", "r²SCAN+U can choose the wrong magnetic order, or give one to a crystal that really has none."], "caution": "Some of these results are doubtful; see the notes after them.", "values": {"formation_energy_eV_per_atom": -2.717, "energy_above_hull_meV_per_atom": 0, "band_gap_eV": 0.0, "states_at_fermi_level_per_eV_per_atom": 0.11, "unenhanced_sommerfeld_coefficient_mJ_per_K2_per_mol_of_atoms": 0.27, "density_g_per_cm3": 7.09, "volume_Å3_per_atom": 12.29, "magnetic_order": "ferromagnetic", "kind_of_order_is_decided_in_this_method": false, "net_moment_μB_per_formula_unit": 4.0, "dimensions_of_bonding": 3, "is_polar": false, "nearest_neighbours_Å": {"Ni–O": 1.92, "La–O": 2.38}, "neighbours": {"La1": "11 O at 2.41 to 2.94 Å [1 more O at 3.10 Å]", "La2": "9 O (8 at 2.38 to 2.76 and 1 at 3.10 Å)", "Ni1": "6 O (2 at 1.92 and 4 at 1.95 Å) [NiO₆ octahedron]", "Ni2": "6 O at 1.94 to 2.18 Å [NiO₆ octahedron, uneven bonds]", "O1 and O3": "2 Ni at 1.94 to 1.95 Å (163 to 167° apart) and 4 La (2 at 2.46 to 2.51 and 2 at 2.91 to 2.94 Å)", "O2": "2 Ni at 1.95 Å (169° apart) and 4 La (2 at 2.64 and 2 at 2.65 Å)", "O4": "2 Ni at 1.92 and 2.02 Å (160° apart) and 3 La (1 at 2.41 and 2 at 2.74 Å)", "O5": "1 Ni at 2.18 Å and 5 La (4 at 2.38 to 2.76 and 1 at 3.10 Å)"}, "shortest_distances_of_other_pairs_Å": {"La–Ni": 3.19, "La–La": 3.66, "Ni–Ni": 3.85}, "lowest_mixture_of_other_formulas": [{"formula": "LaNiO3", "space_group": "R-3c", "share_of_atoms": 0.588, "formation_energy_eV_per_atom": -2.478, "structure_is_from": "the Materials Project"}, {"formula": "La2O3", "space_group": "P-3m1", "share_of_atoms": 0.294, "formation_energy_eV_per_atom": -3.771, "structure_is_from": "the Materials Project"}, {"formula": "NiO", "space_group": "Fm-3m", "share_of_atoms": 0.118, "formation_energy_eV_per_atom": -1.234, "structure_is_from": "the Materials Project"}], "energy_above_that_mixture_meV_per_atom": -4}, "measured": ["Measured at an unlisted temperature: a = 5.413 Å, b = 27.960 Å and c = 5.462 Å (Ling et al., Journal of Solid State Chemistry 152, 517, 2000; COD 1521522). The relaxed volume is 1.1% larger. In the measured cell, the relaxed fractional coordinates put every atom within 0.13 Å of its measured place.", "Measured on La4Ni3O10 (Fmmm): density 7.16 g/cm³ (powder, 298 K, from literature cell parameters, X-ray density).", "Measured: volume 12.16 Å³/atom (diffraction)."], "structure": {"cell": {"a": 5.423, "b": 27.914, "c": 5.519}, "sites": [["La", "8f", 0, 0.0678, 0.4983], ["La", "8f", 0, 0.1989, 0.4891], ["Ni", "4a", 0, 0, 0], ["Ni", "8f", 0, 0.1388, 0.9979], ["O", "8e", 0.25, 0.0101, 0.25], ["O", "8e", 0.25, 0.1323, 0.25], ["O", "8e", 0.25, 0.3533, 0.25], ["O", "8f", 0, 0.0675, 0.9359], ["O", "8f", 0, 0.2165, 0.0443]], "relaxed_in": "r²SCAN+U (U = 2.4 eV on Ni)", "before_relaxation": {"source": "a measured one from the Crystallography Open Database", "space_group": "Cmce", "cell": {"a": 5.413, "b": 27.96, "c": 5.462}, "sites": [["La", "8f", 0, 0.0674, 0.4985], ["La", "8f", 0, 0.1997, 0.4908], ["Ni", "4a", 0, 0, 0], ["Ni", "8f", 0, 0.138, 0.9963], ["O", "8e", 0.25, 0.0057, 0.25], ["O", "8e", 0.25, 0.1338, 0.25], ["O", "8e", 0.25, 0.3549, 0.25], ["O", "8f", 0, 0.0689, 0.9553], ["O", "8f", 0, 0.2147, 0.0301]]}}, "notes_on_the_results": {"notes": ["DFT reaches this structure both by itself and after a learned potential has taken the relaxation's first steps. No distortion of lower symmetry was looked for, except any that an order of spins or orbitals brings, so the crystal may be unstable against one.", "Through its 11 O, La1 shares faces with 4 La and 6 Ni, edges with 2 La and 2 Ni, and corners with 10 La. Through its 9 O, La2 shares faces with 5 La and 4 Ni, edges with 4 La, and corners with 8 La and 1 Ni. Through its 6 O, Ni1 shares faces with 6 La, edges with 2 La, and corners with 6 Ni (Ni–O–Ni 160 to 163°). Through its 6 O, Ni2 shares faces with 7 La, an edge with 1 La, and corners with 1 La and 5 Ni (Ni–O–Ni 160 to 169°).", "Another structure of this formula, one from the Materials Project in space group I4/mmm, lies 12 meV per atom above the crystal.", "The relaxed crystal is itself among the listed phases, one from the Materials Project, and the Materials Project or the COD lists a sample in its space group.", "The magnetic order is undecided, since the lowest states are too close to rank with confidence.", "Occupations of the d shells' natural orbitals, out of 1 for each spin, with U = 2.4 eV on Ni: Ni1, majority 1.00 × 3, 0.88, 0.80 and minority 1.00, 0.99 × 2, 0.26, 0.23; Ni2, majority 1.00, 0.99 × 2, 0.96, 0.88 and minority 0.99 × 3, 0.21, 0.18.", "The electrons with a U may settle in several states, and this is the lowest that a search found in this cell.", "The crystal comes out as a metal with its U, which suits insulators: a U favours moments, and an order of charges or orbitals that would open a gap can be missed."]}, "run_times": {"relaxation_and_ground_state": ["The learned potential PET-OMat, first guess at the structure, which DFT may not use (34 atoms): 14 s on 4 vCPUs (AMD EPYC).", "r²SCAN+U single point, 17 runs (34 atoms): from 19 s (60 k-points, light settings) to 62 s (20 k-points, spin-polarised) on 4 vCPUs (AMD EPYC), summing to 12 min.", "r²SCAN+U single point, 36 runs (spin-polarised): from 14 s (34 atoms, 36 k-points) to 3.3 min (34 atoms, 243 k-points) on 16 vCPUs, summing to 32 min.", "r²SCAN+U search for the lowest filling of the orbitals, 4 runs (34 atoms, 9 k-points, spin-polarised, light settings): 34 s to 3.0 min each on 4 vCPUs (AMD EPYC), summing to 9.1 min.", "r²SCAN+U single point, 2 runs (34 atoms, 20 k-points, spin-polarised): 1.9 to 2.0 min each on 4 vCPUs (AMD EPYC).", "r²SCAN+U relaxation, 6 runs (34 atoms, spin-polarised): from 36 s (40 k-points, 5 steps) to 6.3 min (100 k-points, 14 steps) on 16 vCPUs, summing to 18 min.", "r²SCAN+U single point with band energies, 2 runs (34 atoms, 240 k-points, spin-polarised): 56 s (bands at 8 k-points) and 1.8 min (bands at 96 k-points) on 16 vCPUs (AMD EPYC).", "Together these used 16 vCPU-hours."]}}